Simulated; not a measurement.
{"formula": "V3CoIr6", "space_group": "P2_1/m", "property": "magnetic ground state among collinear orders", "method": {"name": "r²SCAN", "program": "dft", "known_error": "On metals of V to Ni other than oxides and halides in our tests, it told rightly whether a magnet has a net moment or is an antiferromagnet in 82 of 96, made strong magnets' net moments 14% too large on average, and gave moments to 13 of 22 that have no magnetic order. Its competing phases and elements may have used any of our builds. Put on one zero, their energies agreed within 0.13 meV per atom in nine of ten, but about one magnetic run in fifty ended in another state."}, "notes": ["The moments are spins alone, and a site's is that within a sphere whose radius is about 0.4 of its atom's shortest bond.", "A label such as V1 counts that element's sites, in the structure's order.", "The values with spin–orbit coupling rest on a further run, with no atom moved and the spins started along c. All the others leave it out.", "Moments that are too large can reverse the polarisation's sign, as they do in iron.", "r²SCAN puts the magnetic metals Cr, Fe and Co too low in energy beside many of their compounds, so one that has been made can seem unstable, most of all where that element is among its competing phases.", "In our tests r²SCAN made most magnetic metals' net moments too large, a few by over half. A weak moment can be several times too large, and even a large one may not be real."], "caution": "Some of these results are doubtful; see the notes after them.", "values": {"magnetic_order": "ferrimagnetic", "kind_of_order_is_decided_in_this_method": true, "net_moment_μB_per_formula_unit": 0.26, "magnetisation_T": 0.022, "site_moments_μB": {"V1": -0.8, "V2": -0.15, "V3": -0.79, "Co": 1.79, "Ir1": 0.14, "Ir2": 0.17, "Ir3": 0.1, "Ir4": 0.04, "Ir5": 0.03, "Ir6": 0.1}, "spin_polarisation_at_fermi_level_percent": -19, "with_spin_orbit": {"sizes_of_spin_moments_μB": {"V": {"from": 0.15, "to": 0.78}, "Co": 1.78, "Ir": {"from": 0.03, "to": 0.17}}, "net_spin_moment_μB_per_formula_unit": 0.25}, "without_it_on_the_same_k_points": {"sizes_of_spin_moments_μB": {"V": {"from": 0.15, "to": 0.8}, "Co": 1.79, "Ir": {"from": 0.03, "to": 0.17}}, "net_spin_moment_μB_per_formula_unit": 0.23}, "list_of_orders": [{"order": "the ground state's order (spins opposed in none of the Co–Co pairs at 2.60 Å, all of the Co–V1 pairs at 2.63 Å, none of the V3–V3 pairs at 3.62 Å and none of the V1–V1 pairs at 4.65 Å)", "energy_meV_per_magnetic_atom": -25}, {"order": "parallel spins (0.5 μB on V)", "energy_meV_per_magnetic_atom": 0}, {"order": "spins opposed in none of the Co–Co pairs at 2.60 Å, none of the Co–V1 pairs at 2.63 Å, none of the V3–V3 pairs at 3.62 Å and all of the V1–V1 pairs at 4.65 Å (0.5 μB on V)", "energy_meV_per_magnetic_atom": 0.0}, {"order": "spins opposed in all of the Co–Co pairs at 2.60 Å, none of the Co–V1 pairs at 2.63 Å, none of the V3–V3 pairs at 3.62 Å and all of the V1–V1 pairs at 4.65 Å", "energy_meV_per_magnetic_atom": 9.3}]}, "structure": {"cell": {"a": 7.173, "b": 4.284, "c": 9.37, "beta": 110.02}, "sites": [["V", "2e", 0.0898, 0.25, 0.2335], ["V", "2e", 0.298, 0.25, 0.0276], ["V", "2e", 0.6877, 0.25, 0.6273], ["Co", "2e", 0.9053, 0.25, 0.4351], ["Ir", "2e", 0.088, 0.25, 0.7235], ["Ir", "2e", 0.2863, 0.25, 0.5273], ["Ir", "2e", 0.4986, 0.25, 0.3303], ["Ir", "2e", 0.4989, 0.25, 0.8341], ["Ir", "2e", 0.7026, 0.25, 0.1348], ["Ir", "2e", 0.8921, 0.25, 0.9288]], "relaxed_in": "r²SCAN", "starting_structure": "a calculated one from the Alexandria database"}, "ground_state": {"method": "r²SCAN", "program": "dft", "energy_above_hull_meV_per_atom": 58}, "notes_on_the_results": {"notes": ["By their coarse meshes of k-points, the list's energies can be several meV off.", "The polarisation is averaged over about 0.1 eV, and is negative since it favours the minority spin.", "Spins are parallel out to 2.60 Å, and opposed in all of the Co–V1 pairs at 2.65 Å and in none of the V1–V3 pairs at 2.72 Å. That leaves out the V atoms with smaller moments.", "This is the lowest state found from 12 collinear starts. The list's distances and energies, per magnetic atom, are from rougher runs with fewer k-points, on the structure relaxed from parallel spins. With the two compared states relaxed and with the full k-points, this state lies 27 meV per magnetic atom below parallel spins. The list leaves out further states, from +0.9 up. The atoms that count as magnetic here are 2/3 of the V and all of the Co."]}}